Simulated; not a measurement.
{"formula": "Cu2SiSe2S", "space_group": "Cmc2_1", "property": "dielectric response", "method": {"name": "r²SCAN perturbation theory, at 0 K", "program": "dft"}, "notes": ["In our tests on crystals that have gaps under 1.5 eV and no Pb or Bi, the electronic permittivity was up to 40% off.", "Our six compounds of Cu had electronic permittivities 15 to 38% too high.", "The indices and the reflectance, at normal incidence, hold well below the gap and above the vibrations, and the polarisability is by Clausius and Mossotti's relation. A single permittivity is a mean over directions, and the single index and the reflectance follow from the mean electronic permittivity. The principal indices are listed lowest first, and the birefringence is their spread.", "Tensors have x along a and y in the plane of a and b, and a Born tensor is that of the atom at its site's listed position, with a row for each direction of the field.", "The listed frequencies are harmonic, at Γ and transverse, with each degenerate set given once. Stability away from Γ wasn't calculated.", "The static permittivity is for a cell that keeps its shape, so it leaves out any part from a piezoelectric strain.", "The remaining notes are on the crystal's structure and ground state.", "r²SCAN puts Cu's and Ag's filled d levels too high, so such a compound's gap is typically 0.6 to 1.1 eV too narrow, and can close."], "caution": "Some of these results are doubtful; see the notes after them.", "structure": {"cell": {"a": 11.426, "b": 6.575, "c": 6.225}, "sites": [["Cu", "8b", 0.1508, 0.1731, 0], ["Si", "4a", 0, 0.3394, 0.4855], ["Se", "8b", 0.1636, 0.1768, 0.3826], ["S", "4a", 0, 0.3485, 0.8521]], "relaxed_in": "r²SCAN", "starting_structure": "a calculated one, made by putting other elements into a structure from the Materials Project or the Crystallography Open Database and relaxing it with the learned potential PET-OMat"}, "values": {"static_permittivity": 11.0, "electronic_permittivity": 9.0, "ionic_permittivity": 1.99, "refractive_index": 3.0, "principal_refractive_indices": [2.895, 3.003, 3.096], "birefringence": 0.201, "reflectance_below_the_gap": 0.25, "electronic_polarisability_Å3_per_formula_unit": 20.3, "static_permittivity_tensor": [[10.6, 0, 0], [0, 10.1, 0], [0, 0, 12.2]], "electronic_permittivity_tensor": [[9.02, 0, 0], [0, 8.38, 0], [0, 0, 9.58]], "born_charges_e": [{"site": "Cu", "mean": 0.73, "tensor": [[0.73, 0.16, -0.09], [0.34, 0.69, 0.05], [-0.32, 0.22, 0.76]]}, {"site": "Si", "mean": 2.99, "tensor": [[3.0, 0, 0], [0, 2.84, 0.37], [0, -0.12, 3.15]]}, {"site": "Se", "mean": -1.35, "tensor": [[-1.84, 0.39, 0.32], [0.4, -1.14, -0.19], [0.18, -0.06, -1.06]]}, {"site": "S", "mean": -1.75, "tensor": [[-0.77, 0, 0], [0, -1.93, -1.3], [0, -1.3, -2.54]]}], "infrared_active_frequencies_cm-1": [59, 75, 82, 87, 107, 109, 134, 156, 157, 170, 172, 191, 201, 204, 205, 208, 243, 268, 283, 291, 369, 369, 417, 436, 441], "permittivity_that_each_adds": [0.02, 0.01, 0.04, 0.0, 0.01, 0.0, 0.16, 0.03, 0.01, 0.02, 0.04, 0.1, 0.17, 0.06, 0.0, 0.01, 0.01, 0.03, 0.0, 0.0, 0.1, 0.6, 0.0, 0.3, 0.27], "other_optical_frequencies_cm-1": [58, 81, 101, 139, 177, 196, 266, 440], "highest_polar_longitudinal_frequency_cm-1": 464}, "ground_state": {"method": "r²SCAN", "program": "dft", "energy_above_hull_meV_per_atom": 32, "magnetic_order": "none"}, "notes_on_the_results": {"notes": ["The k-mesh may be coarse for the vibrations. It wasn't refined further, since a small error in their forces would change the static permittivity by under 4%.", "The least direct gap is only 1.31 eV in r²SCAN, whose gaps are usually too narrow, so the electronic permittivity and the figures that follow from it may be too large. In our tests r²SCAN's ε∞ was 7% above measurement in GaAs, but 29% in Cu₂O, whose band edge has d states.", "Of the 1.99 that the ions add to the mean permittivity, 0.60 comes from the vibration at 369 cm⁻¹ (kinetic energy 51% S and 46% Si), 0.30 from that at 436 cm⁻¹ (82% Si and 18% Se) and 0.27 from that at 441 cm⁻¹ (63% Si and 36% S). The lowest vibration that adds 0.1 or more is at 134 cm⁻¹ (73% Cu and 21% Se), and adds 0.16. The polar vibrations' mean frequency, weighted by what each adds and taken over inverse squares, is 254 cm⁻¹. That leaves out those under 134 cm⁻¹, which together add only 0.08.", "The lowest optical vibration's kinetic energy is 60% Cu and 33% Se, and the highest one's 63% Si and 36% S.", "The remaining notes are on the crystal's structure and ground state.", "Another structure of this formula, one from our own calculations in space group Cc, lies 22 meV per atom below the crystal."], "on_the_method": {"known_error": "In our tests against measurements, in r²SCAN, electronic permittivities over 5, in transition metals' compounds, were typically 16% too high (12 crystals), and static ones under 20 in those compounds were 13% off (10, mostly measured at room temperature)."}}, "run_times": {"this_property": ["r²SCAN DFPT Γ-point phonons, permittivity and Born charges with their ground state (12 atoms, 96 k-points, 392-point k-mesh for the density and further k-points of its own for the field's response): 94 s on 16 vCPUs (AMD EPYC)."]}}